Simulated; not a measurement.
{"formula": "Ba4As2Se", "space_group": "Fd-3m", "property": "relaxed structure and formation energy", "method": {"name": "r²SCAN+rVV10", "program": "dft", "known_error": "On compounds with a large volume per atom in our tests, it missed measured formation enthalpies by 0.06 eV per atom and volumes by 1.7% on average. Its competing phases and elements may have used one too. Put on one zero, their energies agreed within 0.13 meV per atom in nine of ten, but about one magnetic run in fifty ended in another state."}, "notes": ["A learned potential took the relaxation's first steps, and DFT finished it. No distortion of lower symmetry was looked for, except any that an order of spins or orbitals brings, so the crystal may be unstable against one.", "The hull is built from a list of measured and predicted phases of these elements, in the same method. Most of those were relaxed by a learned potential and then loosely by DFT, which in a few left the potential's cell as it was.", "The formation energy is relative to bcc Ba, grey As and trigonal Se.", "Our list of phases has no other structure of this formula, so none was compared.", "The gap in r²SCAN+rVV10 is typically 20 to 30% too narrow, by our tests."], "structure": {"origin_choice": 2, "cell": {"a": 13.628}, "sites": [["Ba", "32e", 0.2384, 0.2384, 0.2384], ["As", "16c", 0, 0, 0], ["Se", "8b", 0.375, 0.375, 0.375]], "relaxed_in": "r²SCAN+rVV10", "before_relaxation": {"source": "a calculated one from the Alexandria database", "space_group": "Fd-3m", "origin_choice": 2, "cell": {"a": 13.764}, "sites": [["Ba", "32e", 0.2384, 0.2384, 0.2384], ["As", "16c", 0, 0, 0], ["Se", "8b", 0.375, 0.375, 0.375]]}}, "values": {"formation_energy_eV_per_atom": -1.525, "energy_above_hull_meV_per_atom": 126, "cohesive_energy_eV_per_atom": 4.06, "band_gap_eV": 1.21, "gap_is_direct": true, "least_direct_gap_eV": 1.21, "density_g_per_cm3": 4.08, "volume_Å3_per_atom": 45.2, "magnetic_order": "none", "dimensions_of_bonding": 3, "is_polar": false, "nearest_neighbours_Å": {"Ba–Se": 3.22, "Ba–As": 3.26}, "neighbours": {"Ba": "1 Se at 3.22 Å and 3 As at 3.26 Å [BaSeAs₃, with angles of 95 and 121°]", "As": "6 Ba at 3.26 Å", "Se": "4 Ba at 3.22 Å"}, "lowest_mixture_of_other_formulas": [{"formula": "Ba3As2", "space_group": "I-42d", "share_of_atoms": 0.714, "formation_energy_eV_per_atom": -1.353, "structure_is_by_analogy": true}, {"formula": "BaSe", "space_group": "Fm-3m", "share_of_atoms": 0.286, "formation_energy_eV_per_atom": -2.395, "structure_is_from": "the Materials Project"}], "energy_above_that_mixture_meV_per_atom": 126}, "notes_on_the_results": {"notes": ["Through its 3 As and 1 Se, Ba shares edges with 3 Ba, and corners with 12 Ba (Ba–As/Se–Ba 96 to 180°).", "No moments survive from a start with parallel spins.", "The band gap is direct, at Γ."]}, "run_times": {"relaxation_and_ground_state": ["r²SCAN+rVV10 single point (14 atoms, 16 k-points, spin-polarised): 16 s on 4 vCPUs (AMD EPYC).", "r²SCAN+rVV10 relaxation (14 atoms, 16 k-points, 5 steps): 21 s on 4 vCPUs (AMD EPYC).", "r²SCAN+rVV10 relaxation (14 atoms, 4×4×4 k-mesh, 2 steps): 7 s on 16 vCPUs (AMD EPYC).", "r²SCAN+rVV10 single point with band energies (14 atoms, 16 k-points, bands at 22 k-points): 9 s on 16 vCPUs (AMD EPYC).", "r²SCAN+rVV10 single point with band energies (14 atoms, 16 k-points, bands at 9 k-points): 20 s on 4 vCPUs (AMD EPYC).", "Together these used 8.1 vCPU-minutes."]}}